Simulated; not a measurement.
{"series": "A free film of a compound in the phase monoclinic (P2₁/c) with (010) faces, 8 layers of cations thick, at its crystal's own lattice, bare", "what_changes": "the compound", "about": "These values are gathered from the members' own records, and the series may have further members that aren't given here. A pair of members is compared in the methods that have both. The methods disagree on it if two put it in opposite orders, each by more than any stated margin, and it's otherwise too close to tell if one is within that margin. Signs are counted likewise. A percentage is null where the mean size is within the margin. Agreement between methods doesn't show that they're right.", "quantities": [{"quantity": "the mean surface energy of its two faces, in J/m²", "methods_and_checks": ["Single points, in VASP unless another code is named, on r²SCAN+rVV10 structures that the learned potential PET-MAD searched, at 0 K with static nuclei. One-shot HSE06 is HSE06's energy and levels on r²SCAN+rVV10's orbitals, without self-consistency. r²SCAN+rVV10's bare surface energies, as means over Wulff shapes, against 17 measured on oxides, nearly all by calorimetry on powders: 28% off on average (our mark is 25%), and 7 are too large in size; the changes between them are 79% off (mark 50%), and 37 of 49 go the right way. This missed our marks. The measurements disagree too: monoclinic ZrO2 has 3.45 J/m² by its heat of solution (Radha et al., 2009), and 1.93 by that of adsorbing water (Drazin and Castro, 2015). r²SCAN+rVV10's shifts of the outer atoms, against 18 from diffraction on TiO2, Al2O3, MgO and ZnO: 64% off on average (our mark is 40%), and 12 are too large in size; 16 of 18 have the right sign. This missed our marks. A search with twice the effort, from another seed, found a lower form, by over 0.02 J/m², in 0 of 40 bare films that keep their phase. The largest gain was 0.00 J/m², or 0% of their mean surface energy. The records give the forms so found, but a film with no such start may have missed as much."], "members": [{"member": "HfO2", "r²SCAN+rVV10": 1.817, "r²SCAN": 1.585, "PBEsol": 1.497, "LDA": 1.75, "one-shot HSE06": 1.456, "HSE06": 1.454}, {"member": "ZrO2", "r²SCAN+rVV10": 1.622, "r²SCAN": 1.408, "PBEsol": 1.35, "LDA": 1.598, "one-shot HSE06": 1.318, "HSE06": 1.319}, {"member": "Hf0.5Zr0.5O2", "r²SCAN+rVV10": 1.709, "r²SCAN": 1.486, "PBEsol": 1.415, "LDA": 1.665, "one-shot HSE06": 1.379, "HSE06": 1.378}], "agreement": {"margin": 0.02, "all methods": {"on_each_member's_sign": {"agree": 3, "disagree": 0}, "on_each_pair's_order": {"agree": 3, "disagree": 0}}, "r²SCAN against r²SCAN+rVV10": {"on_each_member's_sign": {"agree": 3, "disagree": 0}, "on_each_pair's_order": {"agree": 3, "disagree": 0}, "mean_difference": -0.223, "mean_absolute_difference_as_percent_of_the_mean_size": 13.0, "mean_absolute_difference_in_changes_between_members_as_percent_of_their_mean_size": 9.2}, "PBEsol against r²SCAN+rVV10": {"on_each_member's_sign": {"agree": 3, "disagree": 0}, "on_each_pair's_order": {"agree": 3, "disagree": 0}, "mean_difference": -0.295, "mean_absolute_difference_as_percent_of_the_mean_size": 17.2, "mean_absolute_difference_in_changes_between_members_as_percent_of_their_mean_size": 24.6}, "LDA against r²SCAN+rVV10": {"on_each_member's_sign": {"agree": 3, "disagree": 0}, "on_each_pair's_order": {"agree": 3, "disagree": 0}, "mean_difference": -0.045, "mean_absolute_difference_as_percent_of_the_mean_size": 2.6, "mean_absolute_difference_in_changes_between_members_as_percent_of_their_mean_size": 22.1}, "one-shot HSE06 against r²SCAN+rVV10": {"on_each_member's_sign": {"agree": 3, "disagree": 0}, "on_each_pair's_order": {"agree": 3, "disagree": 0}, "mean_difference": -0.332, "mean_absolute_difference_as_percent_of_the_mean_size": 19.3, "mean_absolute_difference_in_changes_between_members_as_percent_of_their_mean_size": 29.2}, "HSE06 against r²SCAN+rVV10": {"on_each_member's_sign": {"agree": 3, "disagree": 0}, "on_each_pair's_order": {"agree": 3, "disagree": 0}, "mean_difference": -0.332, "mean_absolute_difference_as_percent_of_the_mean_size": 19.4, "mean_absolute_difference_in_changes_between_members_as_percent_of_their_mean_size": 30.8}}}, {"quantity": "the film's energy over the compound's usual crystal, in meV per cation", "methods_and_checks": ["Single points, in VASP unless another code is named, on r²SCAN+rVV10 structures that the learned potential PET-MAD searched, at 0 K with static nuclei. One-shot HSE06 is HSE06's energy and levels on r²SCAN+rVV10's orbitals, without self-consistency. r²SCAN+rVV10's bare surface energies, as means over Wulff shapes, against 17 measured on oxides, nearly all by calorimetry on powders: 28% off on average (our mark is 25%), and 7 are too large in size; the changes between them are 79% off (mark 50%), and 37 of 49 go the right way. This missed our marks. The measurements disagree too: monoclinic ZrO2 has 3.45 J/m² by its heat of solution (Radha et al., 2009), and 1.93 by that of adsorbing water (Drazin and Castro, 2015). r²SCAN+rVV10's shifts of the outer atoms, against 18 from diffraction on TiO2, Al2O3, MgO and ZnO: 64% off on average (our mark is 40%), and 12 are too large in size; 16 of 18 have the right sign. This missed our marks. A search with twice the effort, from another seed, found a lower form, by over 0.02 J/m², in 0 of 40 bare films that keep their phase. The largest gain was 0.00 J/m², or 0% of their mean surface energy. The records give the forms so found, but a film with no such start may have missed as much."], "members": [{"member": "HfO2", "r²SCAN+rVV10": 373.5, "r²SCAN": 325.8, "PBEsol": 307.8, "LDA": 359.8, "one-shot HSE06": 299.3, "HSE06": 299.0}, {"member": "ZrO2", "r²SCAN+rVV10": 339.2, "r²SCAN": 294.4, "PBEsol": 282.2, "LDA": 334.1, "one-shot HSE06": 275.5, "HSE06": 275.7}, {"member": "Hf0.5Zr0.5O2", "r²SCAN+rVV10": 354.1, "r²SCAN": 307.9, "PBEsol": 293.2, "LDA": 344.9, "one-shot HSE06": 285.7, "HSE06": 285.5}], "agreement": {"margin": 3.0, "all methods": {"on_each_member's_sign": {"agree": 3, "disagree": 0}, "on_each_pair's_order": {"agree": 3, "disagree": 0}}, "r²SCAN against r²SCAN+rVV10": {"on_each_member's_sign": {"agree": 3, "disagree": 0}, "on_each_pair's_order": {"agree": 3, "disagree": 0}, "mean_difference": -46.2, "mean_absolute_difference_as_percent_of_the_mean_size": 13.0, "mean_absolute_difference_in_changes_between_members_as_percent_of_their_mean_size": 8.5}, "PBEsol against r²SCAN+rVV10": {"on_each_member's_sign": {"agree": 3, "disagree": 0}, "on_each_pair's_order": {"agree": 3, "disagree": 0}, "mean_difference": -61.2, "mean_absolute_difference_as_percent_of_the_mean_size": 17.2, "mean_absolute_difference_in_changes_between_members_as_percent_of_their_mean_size": 25.4}, "LDA against r²SCAN+rVV10": {"on_each_member's_sign": {"agree": 3, "disagree": 0}, "on_each_pair's_order": {"agree": 3, "disagree": 0}, "mean_difference": -9.33, "mean_absolute_difference_as_percent_of_the_mean_size": 2.6, "mean_absolute_difference_in_changes_between_members_as_percent_of_their_mean_size": 25.1}, "one-shot HSE06 against r²SCAN+rVV10": {"on_each_member's_sign": {"agree": 3, "disagree": 0}, "on_each_pair's_order": {"agree": 3, "disagree": 0}, "mean_difference": -68.8, "mean_absolute_difference_as_percent_of_the_mean_size": 19.3, "mean_absolute_difference_in_changes_between_members_as_percent_of_their_mean_size": 30.6}, "HSE06 against r²SCAN+rVV10": {"on_each_member's_sign": {"agree": 3, "disagree": 0}, "on_each_pair's_order": {"agree": 3, "disagree": 0}, "mean_difference": -68.9, "mean_absolute_difference_as_percent_of_the_mean_size": 19.4, "mean_absolute_difference_in_changes_between_members_as_percent_of_their_mean_size": 32.1}}}, {"quantity": "the film's gap, in eV", "methods_and_checks": ["Single points, in VASP unless another code is named, on r²SCAN+rVV10 structures that the learned potential PET-MAD searched, at 0 K with static nuclei. One-shot HSE06 is HSE06's energy and levels on r²SCAN+rVV10's orbitals, without self-consistency. The crystals' ionisation energies in HSE06, one-shot or self-consistent, against 9 from photoemission on oxides and GaN: 7% off on average (our mark is 10%), and 3 are too large in size; the changes between them are 71% off (mark 50%), and 24 of 27 go the right way. This missed our marks. A search with twice the effort, from another seed, found a lower form, by over 0.02 J/m², in 0 of 40 bare films that keep their phase. The largest gain was 0.00 J/m², or 0% of their mean surface energy. The records give the forms so found, but a film with no such start may have missed as much. One-shot gaps are wider than self-consistent ones by 10% in TiO2, 32% in CeO2, and within 5% of them in our other compounds that had both."], "members": [{"member": "HfO2", "r²SCAN+rVV10": 4.32, "one-shot HSE06": 5.55, "HSE06": 5.45}, {"member": "ZrO2", "r²SCAN+rVV10": 3.94, "one-shot HSE06": 5.14, "HSE06": 5.04}, {"member": "Hf0.5Zr0.5O2", "r²SCAN+rVV10": 4.05, "one-shot HSE06": 5.25, "HSE06": 5.16}], "agreement": {"margin": 0.05, "all methods": {"on_each_member's_sign": {"agree": 3, "disagree": 0}, "on_each_pair's_order": {"agree": 3, "disagree": 0}}, "one-shot HSE06 against r²SCAN+rVV10": {"on_each_member's_sign": {"agree": 3, "disagree": 0}, "on_each_pair's_order": {"agree": 3, "disagree": 0}, "mean_difference": 1.21, "mean_absolute_difference_as_percent_of_the_mean_size": 29.5, "mean_absolute_difference_in_changes_between_members_as_percent_of_their_mean_size": 7.9}, "HSE06 against r²SCAN+rVV10": {"on_each_member's_sign": {"agree": 3, "disagree": 0}, "on_each_pair's_order": {"agree": 3, "disagree": 0}, "mean_difference": 1.11, "mean_absolute_difference_as_percent_of_the_mean_size": 27.1, "mean_absolute_difference_in_changes_between_members_as_percent_of_their_mean_size": 7.9}}}, {"quantity": "the crystal's ionisation energy through the film's faces, as their mean, in eV", "methods_and_checks": ["Single points, in VASP unless another code is named, on r²SCAN+rVV10 structures that the learned potential PET-MAD searched, at 0 K with static nuclei. One-shot HSE06 is HSE06's energy and levels on r²SCAN+rVV10's orbitals, without self-consistency. The crystals' ionisation energies in HSE06, one-shot or self-consistent, against 9 from photoemission on oxides and GaN: 7% off on average (our mark is 10%), and 3 are too large in size; the changes between them are 71% off (mark 50%), and 24 of 27 go the right way. This missed our marks. A search with twice the effort, from another seed, found a lower form, by over 0.02 J/m², in 0 of 40 bare films that keep their phase. The largest gain was 0.00 J/m², or 0% of their mean surface energy. The records give the forms so found, but a film with no such start may have missed as much. One-shot gaps are wider than self-consistent ones by 10% in TiO2, 32% in CeO2, and within 5% of them in our other compounds that had both."], "members": [{"member": "HfO2", "r²SCAN+rVV10": 8.26, "one-shot HSE06": 8.99, "HSE06": 9.01}, {"member": "ZrO2", "r²SCAN+rVV10": 8.08, "one-shot HSE06": 8.81, "HSE06": 8.81}, {"member": "Hf0.5Zr0.5O2", "r²SCAN+rVV10": 8.15, "one-shot HSE06": 8.89, "HSE06": 8.9}], "agreement": {"margin": 0.05, "all methods": {"on_each_member's_sign": {"agree": 3, "disagree": 0}, "on_each_pair's_order": {"agree": 3, "disagree": 0}}, "one-shot HSE06 against r²SCAN+rVV10": {"on_each_member's_sign": {"agree": 3, "disagree": 0}, "on_each_pair's_order": {"agree": 3, "disagree": 0}, "mean_difference": 0.733, "mean_absolute_difference_as_percent_of_the_mean_size": 9.0, "mean_absolute_difference_in_changes_between_members_as_percent_of_their_mean_size": 5.6}, "HSE06 against r²SCAN+rVV10": {"on_each_member's_sign": {"agree": 3, "disagree": 0}, "on_each_pair's_order": {"agree": 3, "disagree": 0}, "mean_difference": 0.743, "mean_absolute_difference_as_percent_of_the_mean_size": 9.1, "mean_absolute_difference_in_changes_between_members_as_percent_of_their_mean_size": 11.1}}}, {"quantity": "the mean surface stress, in N/m", "methods_and_checks": ["Single points, in VASP unless another code is named, on r²SCAN+rVV10 structures that the learned potential PET-MAD searched, at 0 K with static nuclei. One-shot HSE06 is HSE06's energy and levels on r²SCAN+rVV10's orbitals, without self-consistency. It hasn't been checked against measurements. A search with twice the effort, from another seed, found a lower form, by over 0.02 J/m², in 0 of 40 bare films that keep their phase. The largest gain was 0.00 J/m², or 0% of their mean surface energy. The records give the forms so found, but a film with no such start may have missed as much."], "members": [{"member": "HfO2", "r²SCAN+rVV10": 3.01}, {"member": "ZrO2", "r²SCAN+rVV10": 2.71}, {"member": "Hf0.5Zr0.5O2", "r²SCAN+rVV10": 2.78}]}]}